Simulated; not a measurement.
{"formula": "ZrHSI", "space_group": "R3m", "property": "effective masses", "method": {"name": "r²SCAN+rVV10 without spin–orbit coupling or phonons, as the bare bands' conductivity masses, averaged over each edge's carriers at 300 K", "program": "The DFT code and BoltzTraP2 26.3.1", "known_error": "In our tests against HSE06 with spin–orbit coupling, r²SCAN's mean masses were 8% off for the electrons of 12 semiconductors and 13% off for the holes of nine, which were mostly too light."}, "notes": ["A carrier's mass is the harmonic mean over directions.", "The distance to the next band is the least at one k-point, among the states within 0.1 eV of the edge.", "Spin–orbit coupling on its heavy atoms can change the masses markedly.", "Coordinates of k are in the reciprocal axes of the conventional cell.", "The remaining notes are on the crystal's structure and ground state.", "The gap in r²SCAN+rVV10 is typically 20 to 30% too narrow, by our tests."], "structure": {"cell": {"a": 3.646, "c": 20.593}, "sites": [["Zr", "3a", 0, 0, 0], ["H", "3a", 0, 0, 0.3416], ["S", "3a", 0, 0, 0.5928], ["I", "3a", 0, 0, 0.771]], "relaxed_in": "r²SCAN+rVV10", "starting_structure": "a calculated one from the Alexandria database"}, "values": {"electron_mass_mₑ": 1.1, "electron_masses_by_direction_mₑ": {"in the ab plane": 2.1, "along c": 0.54}, "electron_density_of_states_mass_mₑ": 5.8, "effective_density_of_conduction_states_at_300_K_per_cm3": 3.5e+20, "conduction_bottom_at": "near k = (0.14, 0.14, 0)", "distance_to_the_next_conduction_band_eV": 0.39, "hole_mass_mₑ": 1.1, "hole_masses_by_direction_mₑ": {"in the ab plane": 1.0, "along c": 1.6}, "hole_density_of_states_mass_mₑ": 3.1, "effective_density_of_valence_states_at_300_K_per_cm3": 1.4e+20, "valence_top_at": "near k = (0.04, 0.04, 1.5)", "distance_to_the_next_valence_band_eV": 0.63}, "ground_state": {"method": "r²SCAN+rVV10", "program": "dft", "energy_above_hull_meV_per_atom": 0, "magnetic_order": "none"}, "run_times": {"this_property": ["r²SCAN+rVV10 single point with band energies, 7 runs (4 atoms, 196 k-points): from 6 s (bands at 2 k-points) to 19 s (bands at 320 k-points) on 4 vCPUs (Intel Xeon), summing to 86 s.", "BoltzTraP2, band interpolation and Boltzmann transport (4 atoms, 3 bands, 640 irreducible k-points): 51 s on 4 vCPUs (AMD EPYC).", "Together these used 9.1 vCPU-minutes."]}}